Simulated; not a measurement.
{"formula": "Al2(PO4)(OH)3", "space_group": "C2/m", "property": "electric field gradients and quadrupole couplings", "method": {"name": "r²SCAN", "program": "dft", "known_error": "In our tests on 74 crystals, 83 quadrupole couplings of various elements lay typically 10% from the measured ones, and within 25% four times in five, though small ones can be far off."}, "notes": ["The gradients are for atoms at rest. Vzz is the tensor's principal value of largest size. A coupling is the size of eQVzz/h, for the isotope's tabulated quadrupole moment Q (Stone, IAEA, INDC(NDS)-0833, 2021). A site's number counts its element's sites in the structure's order.", "Our tests had no ²H. Where water or a CH₃, NH₃ or NH₄ group turns, a measured coupling is an average, and can be far smaller.", "The remaining notes are on the crystal's structure and ground state.", "The gap in r²SCAN is typically 20 to 30% too narrow, by our tests."], "caution": "Some of these results are doubtful; see the notes after them.", "values": {"sites": {"Al1": {"Vzz_1e21_V_per_m2": -1.3, "asymmetry": 0.15, "Vzz_axis": "towards a neighbouring O", "isotope": "27Al", "quadrupole_coupling_size_MHz": 4.59, "highest_NQR_line_MHz": 1.37}, "Al2": {"Vzz_1e21_V_per_m2": 1.4, "asymmetry": 0.88, "Vzz_axis": "towards a neighbouring O", "isotope": "27Al", "quadrupole_coupling_size_MHz": 4.95, "highest_NQR_line_MHz": 1.33}, "H1": {"Vzz_1e21_V_per_m2": 3.79, "asymmetry": 0.0, "isotope": "2H", "quadrupole_coupling_size_MHz": 0.262, "highest_NQR_line_MHz": 0.197}, "H2": {"Vzz_1e21_V_per_m2": 4.04, "asymmetry": 0.07, "isotope": "2H", "quadrupole_coupling_size_MHz": 0.279, "highest_NQR_line_MHz": 0.214}, "P": {"Vzz_1e21_V_per_m2": 1.21, "asymmetry": 0.71}, "O1": {"Vzz_1e21_V_per_m2": 9.97, "asymmetry": 0.17, "isotope": "17O", "quadrupole_coupling_size_MHz": 6.17, "highest_NQR_line_MHz": 1.84}, "O2": {"Vzz_1e21_V_per_m2": 10.5, "asymmetry": 0.22, "isotope": "17O", "quadrupole_coupling_size_MHz": 6.48, "highest_NQR_line_MHz": 1.93}, "O3": {"Vzz_1e21_V_per_m2": 10.5, "asymmetry": 0.04, "isotope": "17O", "quadrupole_coupling_size_MHz": 6.51, "highest_NQR_line_MHz": 1.95}, "O4": {"Vzz_1e21_V_per_m2": 10.2, "asymmetry": 0.27, "isotope": "17O", "quadrupole_coupling_size_MHz": 6.3, "highest_NQR_line_MHz": 1.86}, "O5": {"Vzz_1e21_V_per_m2": 11.5, "asymmetry": 0.6, "isotope": "17O", "quadrupole_coupling_size_MHz": 7.13, "highest_NQR_line_MHz": 2.01}}}, "structure": {"cell": {"a": 13.173, "b": 8.016, "c": 5.071, "beta": 112.35}, "sites": [["Al", "4g", 0, 0.1989, 0], ["Al", "4i", 0.1868, 0, 0.9735], ["H", "4i", 0.1309, 0, 0.3977], ["H", "8j", 0.1037, 0.2497, 0.6786], ["P", "4i", 0.3508, 0, 0.6226], ["O", "4i", 0.0864, 0, 0.1949], ["O", "4i", 0.2549, 0, 0.7244], ["O", "4i", 0.3028, 0, 0.2943], ["O", "8j", 0.0801, 0.3423, 0.2855], ["O", "8j", 0.105, 0.1813, 0.8367]], "relaxed_in": "r²SCAN", "starting_structure": "a calculated one from the Materials Project"}, "ground_state": {"method": "r²SCAN", "program": "dft", "energy_above_hull_meV_per_atom": 0, "magnetic_order": "none"}, "notes_on_the_results": {"notes": ["By Löwdin's projections, Al1's p orbital along the axis of Vzz holds 0.39 electrons, and the two across it 0.40 each on average; Al2's p orbital along the axis of Vzz holds 0.38 electrons, and the two across it 0.38 each on average. These counts move charge from anions to cations, so they compare only between sites with like neighbours, and to about 0.03 electron. In our tests an imbalance of under 0.2 electron followed the gradient poorly.", "Where the asymmetry is near 1, Vzz's sign and axis say little."]}, "run_times": {"this_property": ["r²SCAN single point with electric field gradients (26 atoms, 189 k-points): 6 s on 16 vCPUs (AMD EPYC).", "r²SCAN single point (26 atoms, 189 k-points): 11 s on 16 vCPUs (AMD EPYC).", "Together these used 4.5 vCPU-minutes."]}}